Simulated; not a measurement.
{"formula": "SrMn(PO4)2", "space_group": "C2/m", "property": "effective masses", "method": {"name": "r²SCAN+U without spin–orbit coupling or phonons, as the bare bands' conductivity masses, averaged over each edge's carriers at 300 K", "program": "The DFT code and BoltzTraP2 26.3.1", "known_error": "We have no test on magnets or on bands as narrow as its electrons', whose masses depend strongly on the functional and the U, and whose real carriers often hop as small polarons."}, "notes": ["A carrier's mass is the harmonic mean over directions.", "The distance to the next band is the least at one k-point, among the states within 0.1 eV of the edge.", "The masses are averaged over magnetic domains.", "The moments are held in their order, which a real crystal may have lost at 300 K. Another order, even of nearly the same energy, can halve or double a heavy mass.", "Values are capped at 50 mₑ. A heavier mass is only rough, and the interpolation's noise can make it far too light.", "These masses can depend strongly on the U, and with the same U two codes differed by a quarter in one of our tests. Real carriers in such a crystal may hop as small polarons, which are left out.", "The remaining notes are on the crystal's structure and ground state.", "In our tests on oxides, the gap in r²SCAN with a U missed measured ones by 0.5 eV on average, and was about as often too wide as too narrow.", "r²SCAN+U can choose the wrong magnetic order, or give one to a crystal that really has none."], "structure": {"cell": {"a": 7.866, "b": 5.122, "c": 7.309, "beta": 94.15}, "sites": [["Sr", "2a", 0, 0, 0], ["Mn", "2c", 0, 0, 0.5], ["P", "4i", 0.3685, 0, 0.7063], ["O", "4i", 0.2337, 0, 0.5455], ["O", "4i", 0.3086, 0, 0.8977], ["O", "8j", 0.0171, 0.2535, 0.3115]], "relaxed_in": "r²SCAN+U (U = 1.7 eV on Mn)", "starting_structure": "a calculated one from the Open Quantum Materials Database"}, "values": {"electron_mass_mₑ": 18, "electron_masses_by_direction_mₑ": {"along b": 10, "at 41° from a": 16, "at 41° from the normal to the ab plane": "over 50"}, "electron_density_of_states_mass_mₑ": 15, "effective_density_of_conduction_states_at_300_K_per_cm3": 1.4e+21, "distance_to_the_next_conduction_band_of_its_spin_eV": 0.25, "hole_mass_mₑ": 2.5, "hole_masses_by_direction_mₑ": {"along b": 1.4, "at 33° from c": 2.2, "at 33° from the normal to the bc plane": 19}, "hole_density_of_states_mass_mₑ": 3.8, "effective_density_of_valence_states_at_300_K_per_cm3": 1.9e+20, "distance_to_the_next_valence_band_of_its_spin_eV": 0.04}, "ground_state": {"method": "r²SCAN+U", "program": "dft", "energy_above_hull_meV_per_atom": 0, "magnetic_order": "antiferromagnetic"}, "notes_on_the_results": {"notes": ["Electrons: 10.0 mₑ along b, 15.7 at 41° from a and 150 at 41° from the normal to the ab plane, with a harmonic mean of 17.6. Their density-of-states mass, with all bands and valleys, is 14.5 mₑ. At the edge's own wavevector, the next band of its spin lies 0.41 eV higher. Among the states within 0.1 eV of the edge, that vertical distance falls to about 0.25 eV.", "The magnetic cell is twice as large as the crystal's primitive cell. That folds the bands, so the next band can be the same one, brought from another wavevector."]}, "run_times": {"this_property": ["r²SCAN+U single point with band energies, 5 runs (24 atoms, 144 k-points, spin-polarised): from 31 s (bands at 63 k-points) to 1.9 min (bands at 320 k-points) on 16 vCPUs (AMD EPYC), summing to 5.8 min.", "BoltzTraP2, band interpolation and Boltzmann transport (24 atoms, 14 bands, 437 irreducible k-points): 14 s on 4 vCPUs (AMD EPYC).", "Together these used 94 vCPU-minutes."]}}